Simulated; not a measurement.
{"formula": "V4O7", "space_group": "P-1", "property": "relaxed structure and ground state", "method": {"name": "LDA", "program": "dft", "in_general": "The crystal is relaxed with density functional theory in a plane-wave PAW code, using LDA, the local density approximation, with spin. DFT starts from a learned potential's guess (PET-MAD or PET-OMat) where that lies near the starting structure, and from the starting structure too where the guess goes far. A few collinear magnetic orders are tried wherever a moment survives, and the relaxation keeps the starting symmetry unless such an order lowers it. All this is at 0 K, for perfectly ordered crystals, without zero-point energy, spin–orbit coupling, a Hubbard U or long-range dispersion forces.", "caveats": ["The ground state's runs didn't search the filling of the open d or f shell, so a state of lower energy, perhaps with a gap, may have been missed.", "Its PAW files were made for PBE, and in tests two programs' LDA formation energies typically differed by 0.01 eV per atom, and by 0.02 in oxides."]}, "values": {"volume_Å3_per_atom": 9.2, "density_g_per_cm3": 5.18, "formation_energy_eV_per_atom": -2.682, "band_gap_eV": 0.0, "magnetic_order": "ferromagnetic", "net_spin_moment_μB_per_formula_unit": 0.83, "largest_atomic_spin_moment_μB": 0.33}, "structure": {"cell": {"a": 5.305, "b": 6.57, "c": 6.992, "alpha": 64.03, "beta": 69.16, "gamma": 73.55}, "sites": [["V", "2i", 0.1362, 0.0877, 0.2931], ["V", "2i", 0.1946, 0.1009, 0.7705], ["V", "2i", 0.2541, 0.6587, 0.5797], ["V", "2i", 0.311, 0.6267, 0.0695], ["O", "2i", 0.024, 0.1753, 0.0225], ["O", "2i", 0.095, 0.3978, 0.2567], ["O", "2i", 0.1721, 0.7701, 0.2979], ["O", "2i", 0.2441, 0.9635, 0.5619], ["O", "2i", 0.3507, 0.3425, 0.593], ["O", "2i", 0.389, 0.5412, 0.8303], ["O", "2i", 0.4746, 0.8992, 0.8701]], "relaxed_in": "LDA", "starting_structure": "a measured one from the Crystallography Open Database", "before_relaxation": {"space_group": "P-1", "cell": {"a": 5.514, "b": 6.797, "c": 7.004, "alpha": 63.97, "beta": 70.7, "gamma": 75.46}, "sites": [["V", "2i", 0.1816, 0.0997, 0.2593], ["V", "2i", 0.1856, 0.104, 0.7573], ["V", "2i", 0.2655, 0.6385, 0.5852], ["V", "2i", 0.296, 0.6242, 0.0789], ["O", "2i", 0.0247, 0.1714, 0.0194], ["O", "2i", 0.092, 0.4056, 0.254], ["O", "2i", 0.1695, 0.7746, 0.2974], ["O", "2i", 0.2045, 0.95, 0.5675], ["O", "2i", 0.3571, 0.328, 0.5918], ["O", "2i", 0.3945, 0.5276, 0.8405], ["O", "2i", 0.4582, 0.8896, 0.8714]]}}, "measured": ["Measured at an unlisted temperature: a = 5.514 Å, b = 6.797 Å, c = 7.004 Å, α = 63.97°, β = 70.70° and γ = 75.46° (Marezio et al., Journal of Solid State Chemistry 6, 419, 1973; COD 1528718). The relaxed volume is 8.4% smaller. In the measured cell, the relaxed fractional coordinates put every atom within 0.29 Å of its measured place."], "notes_on_the_results": {"notes": ["Relaxed V₄O₇: space group P-1, 22 atoms in the primitive cell, 9.20 Å³ per atom, 5.18 g/cm³", "Neighbours: V1 has 6 O at 1.90 to 2.03 Å and 1 V at 2.43 Å [VO₆ octahedron, angles 81 to 99°]. V2 has 6 O at 1.74 to 2.10 Å [VO₆ octahedron, uneven bonds, angles 78 to 102°]. V3 and V4 have 6 O at 1.83 to 2.02 Å and 1 V at 2.42 to 2.43 Å [VO₆ octahedron, angles 80 to 102°]. O1 and O3 have 4 V at 1.88 to 2.10 Å. O2 and O6 have 3 V at 1.83 to 1.90 Å. O4 has 4 V (1 at 1.92, 2 at 1.94 and 1 at 1.96 Å). O5 has 3 V (1 at 1.74, 1 at 1.96 and 1 at 2.01 Å). O7 has 3 V (1 at 1.81, 1 at 1.93 and 1 at 1.98 Å).", "Formation energy: −2.682 eV per atom, from bcc V (space group Im-3m) and O₂ molecules.", "Magnetism: undecided, since the lowest states are too close to rank with confidence. One has opposed spins and no net moment, and the results here are for another, which is ferromagnetic, with a net moment of 0.83 μB per formula unit (μ₀M = 0.096 T). The pairs that O bridges at over 140° are V–O–V at 3.52 Å (142 to 144°). The moments within atomic spheres, whose radii are about 0.4 of each atom's shortest bond and so grow with it, are V1 −0.05, V2 0.33, V3 0.18, V4 0.17 μB.", "This is the lowest state found from 11 collinear starts. On the structure relaxed from parallel spins, rougher runs with fewer k-points give the states these energies in meV per magnetic atom, by the share of V2–V2 pairs that are opposed: parallel, 0; all at 3.07 Å and all at 4.45 Å (0.2 μB on only 1/3 of the V), +4.3; no moments, +5.5; none at 3.07 Å and all at 4.45 Å (0.2 μB on only 1/3 of the V), +6.6. With each relaxed and with the full k-points, the best other state lies 2.9 meV per magnetic atom higher. The atoms that count as magnetic here are half of the V.", "Band gap (LDA): none, so it is a metal. The density of states at the Fermi level, averaged over about 0.1 eV, is 0.51 per eV per atom. Its spin polarisation is 47%, in favour of the majority spin."]}, "run_times": {"this_calculation": ["The learned potential PET-OMat, first guess at the structure, which DFT may not use (22 atoms): 8 s on 4 vCPUs (Intel Xeon).", "LDA single point, 2 runs (22 atoms): 10 s (100 k-points, light settings) and 20 s (48 k-points, spin-polarised) on 4 vCPUs (AMD EPYC).", "LDA single point, 15 runs: from 9 s (22 atoms, 96 k-points, spin-polarised, light settings) to 4.9 min (22 atoms, 490 k-points, spin-polarised) on 16 vCPUs, summing to 14 min.", "LDA relaxation, 6 runs (22 atoms): from 59 s (216 k-points, 8 steps) to 18 min (175 k-points, spin-polarised, 24 steps) on 16 vCPUs, summing to 62 min.", "LDA single point with band energies, 2 runs (22 atoms, 490 k-points, spin-polarised): 93 s (bands at 292 k-points) and 3.0 min (bands at 291 k-points) on 16 vCPUs.", "Together these used 22 vCPU-hours."]}}